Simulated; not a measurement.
{"formula": "TiIr3", "space_group": "Pm-3m", "property": "core-level shift in X-ray photoemission", "of": {"line": "Ti 2p", "reference": "titanium, in space group 194"}, "method": {"name": "r²SCAN without spin–orbit coupling, with a core electron lifted to the Fermi level on one atom in a supercell of 32 atoms, and the valence electrons relaxed (ΔSCF). Our own script subtracts the reference crystal's result", "program": "VASP 6.6.1", "known_error": "In our tests on 43 lines of metals it missed the measured shifts by 0.3 eV on average, and Pd's and Pt's in intermetallics were about 0.6 too high."}, "notes": ["A positive shift is a higher binding energy than the reference's. The initial-state part is from the level's depth in the ground state, and the screening part is positive where the hole is screened less well than in the reference. Satellites, vibrations and surfaces are left out.", "The level's depth is from the crystal's own cell, and the screening part from two runs of the supercell with the same settings, with the hole and without. There the hole's atom is a species of its own, and the others may have softer PAW files.", "The reference was calculated at its measured structure."], "caution": "The crystal's structure or ground state is in some doubt; see the notes after the results.", "values": {"binding_energy_from_the_fermi_level_eV": 454.21, "binding_energy_shift_eV": 0.41, "initial_state_part_eV": 0.16, "screening_part_eV": 0.25, "counted_from": "the Fermi level", "reference_counted_from": "the Fermi level"}, "structure": {"cell": {"a": 3.851}, "sites": [["Ti", "1a", 0, 0, 0], ["Ir", "3c", 0, 0.5, 0.5]], "relaxed_in": "r²SCAN", "starting_structure": "a measured one from the Crystallography Open Database"}, "ground_state": {"method": "r²SCAN", "program": "our DFT code", "energy_above_hull_meV_per_atom": 0, "magnetic_order": "none"}, "notes_on_the_results": {"notes": ["The remaining notes are on the crystal's structure and ground state.", "Learned potentials relaxed some other structures of this formula and put them higher, and DFT didn't calculate them, so one may still be lower."]}, "run_times": {"this_property": ["VASP, r²SCAN ground state with its core levels, 2 runs: 27 s (4 atoms, 3,456 k-points) and 37 s (2 atoms, 6,776 k-points) on 16 vCPUs (AMD EPYC).", "VASP, r²SCAN ΔSCF core-level binding energy from a ground state and a core-hole run, 2 runs: 5.0 min (32 atoms, 54 k-points) and 8.3 min (36 atoms, 4×4×4 k-mesh) on 16 vCPUs (AMD EPYC).", "Together these used 3.8 vCPU-hours.", "Its runs, timed or not, include those on its reference."]}}